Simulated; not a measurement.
{"formula": "Ba2SrS3", "space_group": "P-3m1", "property": "Seebeck coefficient against doping and temperature", "of": {"carriers": "holes"}, "method": {"name": "Boltzmann equation at a constant relaxation time, on r²SCAN's bands with spin–orbit coupling and without rVV10", "program": "The DFT code and BoltzTraP2 26.3.1", "known_error": "In our only tests with gaps over 1 eV in r²SCAN, on three oxides and TiCoSb, whose gaps reach 2.2 eV, it fell short of all 14 measured coefficients, typically by a third. Our checks add no k-points between the lines that a note describes, so a value can occasionally be off by several times what they show, above all where many bands cross near an edge, as in a supercell."}, "notes": ["Each mass is that of one parabolic band with as many holes and the same conductivity or Seebeck coefficient.", "The values without an axis are for grains of all orientations side by side.", "While one sign of carrier conducts, the coefficient depends on how the relaxation time changes with energy, and not on its length. The second set of values has scattering in proportion to the density of states, which in doped crystals missed measurements by more, nearly always falling short, and sometimes had the wrong sign.", "Doping only moves the Fermi level in the static crystal's bands, which is crude at 10²¹ per cm³. Phonon drag and polarons are left out, and whether the crystal can be so doped or so heated isn't calculated.", "The remaining notes are on the crystal's structure and ground state.", "The gap in r²SCAN+rVV10 is typically 20 to 30% too narrow, by our tests."], "structure": {"cell": {"a": 4.427, "c": 10.878}, "sites": [["Ba", "2d", "1/3", "2/3", 0.3271], ["Sr", "1a", 0, 0, 0], ["S", "1b", 0, 0, 0.5], ["S", "2d", "1/3", "2/3", 0.8457]], "relaxed_in": "r²SCAN+rVV10", "starting_structure": "a calculated one from the Open Quantum Materials Database"}, "values": {"net_doping_per_cm3": [1e+18, 1e+19, 1e+20, 1e+21], "seebeck_coefficient_microvolt_per_K": {"300 K": [570, 374, 196, 96], "600 K": [713, 516, 324, 166], "900 K": [787, 589, 393, 210]}, "seebeck_coefficient_with_scattering_by_density_of_states_microvolt_per_K": {"300 K": [480, 286, 117, 19], "600 K": [599, 402, 212, 64], "900 K": [676, 478, 283, 111]}, "seebeck_coefficient_by_axis_microvolt_per_K": {"a": {"300 K": [571, 375, 197, 98], "600 K": [714, 517, 325, 167], "900 K": [788, 590, 393, 210]}, "c": {"300 K": [567, 372, 195, 92], "600 K": [710, 513, 321, 165], "900 K": [786, 588, 392, 211]}}, "conductivity_over_relaxation_time_1e18_per_ohm_m_s": {"300 K": [0.027, 0.27, 2.6, 22], "600 K": [0.022, 0.22, 2.2, 19], "900 K": [0.018, 0.18, 1.8, 16]}, "conductivity_over_relaxation_time_by_axis_1e18_per_ohm_m_s": {"a": {"300 K": [0.027, 0.27, 2.6, 22], "600 K": [0.023, 0.22, 2.2, 20], "900 K": [0.018, 0.18, 1.8, 17]}, "c": {"300 K": [0.027, 0.27, 2.6, 21], "600 K": [0.022, 0.22, 2.2, 19], "900 K": [0.018, 0.18, 1.8, 16]}}, "fermi_level_below_the_valence_band_top_eV": {"300 K": [-0.1, -0.04, 0.04, 0.16], "600 K": [-0.27, -0.15, -0.03, 0.12], "900 K": [-0.49, -0.31, -0.13, 0.07]}, "conductivity_mass_in_electron_masses": {"300 K": [1.0, 1.1, 1.1, 1.3], "600 K": [1.3, 1.3, 1.3, 1.4], "900 K": [1.6, 1.6, 1.6, 1.7]}, "seebeck_mass_in_electron_masses": {"300 K": [1.8, 1.8, 2.0, 3.4], "600 K": [2.7, 2.8, 2.9, 3.5], "900 K": [3.2, 3.2, 3.3, 3.5]}, "highest_power_factor_over_relaxation_time_1e10_W_per_m_K2_s": {"300 K": 20, "600 K": 54, "900 K": 73}, "doping_at_that_power_factor_per_cm3": {"300 K": 1e+21, "600 K": 1e+21, "900 K": 1e+21}, "seebeck_coefficient_at_that_power_factor_microvolt_per_K": {"300 K": 96, "600 K": 166, "900 K": 210}, "with_a_coefficient_of_at_least_100_microvolt_per_K": {"highest_power_factor_over_relaxation_time_1e10_W_per_m_K2_s": {"300 K": 19}, "doping_at_that_power_factor_per_cm3": {"300 K": 9e+20}, "seebeck_coefficient_at_that_power_factor_microvolt_per_K": {"300 K": 100}}, "gap_of_these_bands_eV": 2.56}, "ground_state": {"method": "r²SCAN+rVV10", "program": "dft", "energy_above_hull_meV_per_atom": 12, "magnetic_order": "none"}, "notes_on_the_results": {"notes": ["The bands have a gap of 2.56 eV, against a gap of 2.59 eV without spin–orbit coupling.", "Within 0.3 eV of their top, the valence bands have maxima at Γ (one valley), at Γ (one valley, 0.02 eV lower) and at Γ (one valley, 0.14 eV lower).", "The sums count the calculated bands' states within 1.2 eV of the band edges, with BoltzTraP2's limit on the Fermi function's argument (fd._FD_XMAX) set to 60. For the second set, our script finds the mean squared velocity at each energy in bins of 0.005 meV, on up to eight randomly shifted k-meshes.", "BoltzTraP2 interpolated the bands from 579 k-points that symmetry leaves distinct, and misses further points near the edges by about 2 meV. The crystal's lattice planes lie up to 10.9 Å apart, so each k-point near a band edge was put on a line of 12 across the zone, at right angles to those planes. As a check, the sums were repeated with lines of half as many, and with a Fourier series that is smoother from one line to the next, each time with other random shifts. That changes the given tables of Seebeck coefficients and conductivities by 4% or less, with a coefficient's size taken as at least 86 μV/K and at most 500.", "The highest power factor is sought among the dopings of 10¹⁷ to 10²¹ per cm³ that give the coefficient the carriers' own sign, and leave the Fermi level within 0.5 eV of the gap. At 300, 600 and 900 K it is still rising at one of those limits. At 300 K its coefficient is under 100 μV/K in size, so the carriers' own conduction of heat would leave a poor thermoelectric."]}, "run_times": {"this_property": ["r²SCAN single point, 2 runs (6 atoms): 6 s (75 k-points) and 10 s (243 k-points) on 4 vCPUs (AMD EPYC).", "r²SCAN single point with band energies, 2 runs (6 atoms, 75 k-points): 6 s (bands at 11 k-points) and 12 s (bands at 58 k-points) on 4 vCPUs (AMD EPYC).", "r²SCAN+SOC single point with band energies, 3 runs (6 atoms, 75 k-points): from 7 s (bands at 31 k-points) to 12 s (bands at 111 k-points) on 16 vCPUs (AMD EPYC), summing to 26 s.", "r²SCAN+SOC single point with band energies, 2 runs (6 atoms, 75 k-points): 43 s (bands at 175 k-points) and 2.0 min (bands at 176 k-points) on 4 vCPUs (Intel Xeon).", "BoltzTraP2, band interpolation and Boltzmann transport, 3 runs (6 atoms, 10 bands): from 17 s to 18 s (both of those: 579 irreducible k-points) on 4 vCPUs (AMD EPYC), summing to 53 s.", "BoltzTraP2, band interpolation and search for valleys (6 atoms, 10 bands, 234 irreducible k-points): 2 s on 4 vCPUs (Intel Xeon).", "Together these used 24 vCPU-minutes."]}}